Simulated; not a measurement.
{"series": "Capture at the (0/-1) level of Al_Zr in Hf₀.₅Zr₀.₅O₂ in hafnia's polar orthorhombic form, with Hf and Zr in alternate (001) planes, alone and with a neighbouring defect", "what_changes": "the neighbour", "about": "These values are gathered from the members' own records, and the series may have further members that aren't given here. A pair of members is compared in the methods that have both. The methods disagree on it if two put it in opposite orders, each by more than any stated margin, and it's otherwise too close to tell if one is within that margin. Signs are counted likewise. A percentage is null where the mean size is within the margin. Agreement between methods doesn't show that they're right.", "quantities": [{"quantity": "the level above the valence band, in eV", "methods_and_checks": ["DFT, in supercells of 120 to 224 sites, with the screened hybrid HSE06, r²SCAN with 1/ε∞ of exact exchange (DD-r²SCAN), the middle-range hybrid HISS and plain r²SCAN. Each has its own band edges and its own curves, along the line between the two charges' minima. A small v is a vacancy. HSE06's levels passed their lab check, missing 55 measured ones, mostly in Si, Ge and GaN, by 0.13 eV on average (10% of the gap), while HISS's and r²SCAN's failed it. HSE06's differences within a host missed by 0.14 eV, nearly their own mean size, its only three in oxides were about 0.4 eV too shallow, and no gate oxide or silicon nitride was checked."], "members": [{"member": "Al_Zr", "note": "Its own record has further notes. The search for starts, in HSE06 or r²SCAN, met a state well under its own lowest Al_Zr(0), at this charge or another, in which the host had rearranged further or another defect had formed. That state wasn't taken as a start.", "HSE06": 1.03, "DD-r²SCAN": 1.46, "HISS": 1.6}, {"member": "Al_Zr–v_O", "HSE06": 4.36, "DD-r²SCAN": 4.8, "HISS": 5.04, "r²SCAN": 3.61}, {"member": "Al_Zr–H_i", "note": "-1 is never the stable charge. It's outside the gap in r²SCAN.", "HSE06": 5.38, "DD-r²SCAN": 5.77, "HISS": 6.06, "r²SCAN": 4.53}, {"member": "Al_Zr–F_O", "note": "It lies on site 1 of O's 4 kinds (1 Hf and 2 Zr at a mean 2.11 Å in the crystal). Its own record has further notes. It's outside the gap in r²SCAN.", "HSE06": 5.41, "DD-r²SCAN": 5.79, "HISS": 6.09, "r²SCAN": 4.55}, {"member": "Al_Zr–Al_Zr", "note": "-1 is never the stable charge. Its own record has further notes.", "HSE06": 1.97, "DD-r²SCAN": 2.1, "HISS": 2.53, "r²SCAN": 0.93}, {"member": "Al_Zr–Si_Hf", "note": "Its own record has further notes. The search for starts, in HSE06 or r²SCAN, met a state well under its own lowest Al_Zr–Si_Hf(0), at this charge or another, in which the host had rearranged further or another defect had formed. That state wasn't taken as a start.", "HSE06": 1.13, "DD-r²SCAN": 1.52, "HISS": 1.64, "r²SCAN": 0.44}, {"member": "Al_Zr–Sc_Hf", "note": "-1 is never the stable charge. Its own record has further notes.", "DD-r²SCAN": 1.81, "HISS": 2.21, "r²SCAN": 0.66}, {"member": "Al_Zr–Ti_Hf", "note": "Its own record has further notes. The search for starts, in HSE06 or r²SCAN, met a state well under its own lowest Al_Zr–Ti_Hf(0), at this charge or another, in which the host had rearranged further or another defect had formed. That state wasn't taken as a start.", "HSE06": 0.98, "DD-r²SCAN": 1.41, "HISS": 1.55, "r²SCAN": 0.32}, {"member": "Al_Zr–Ga_Hf", "note": "-1 is never the stable charge. Its own record has further notes.", "HSE06": 1.64, "HISS": 2.12, "r²SCAN": 0.59}, {"member": "Al_Zr–Sr_Hf", "note": "Its own record has further notes.", "HSE06": 1.28, "DD-r²SCAN": 1.6, "HISS": 1.73, "r²SCAN": 0.61}, {"member": "Al_Zr–Y_Hf", "note": "-1 is never the stable charge. Its own record has further notes.", "HSE06": 1.69, "DD-r²SCAN": 1.79, "HISS": 2.21, "r²SCAN": 0.6}, {"member": "Al_Zr–Y_Zr", "note": "-1 is never the stable charge. Its own record has further notes.", "HSE06": 1.67, "DD-r²SCAN": 1.78, "r²SCAN": 0.59}, {"member": "Al_Zr–La_Zr", "note": "-1 is never the stable charge. Its own record has further notes.", "HSE06": 1.89, "HISS": 2.53, "r²SCAN": 0.86}, {"member": "Al_Zr–Ta_Hf", "note": "Its own record has further notes.", "HSE06": 4.89, "DD-r²SCAN": 5.21, "HISS": 5.4, "r²SCAN": 4.13}]}, {"quantity": "the mean of the two charges' relaxation energies, in eV", "methods_and_checks": ["DFT, in supercells of 120 to 224 sites, with the screened hybrid HSE06, r²SCAN with 1/ε∞ of exact exchange (DD-r²SCAN), the middle-range hybrid HISS and plain r²SCAN. Each has its own band edges and its own curves, along the line between the two charges' minima. A small v is a vacancy. These missed their lab check: 20 in HSE06, mostly in GaN, were too large by 0.17 eV on average (53% of their mean), as an offset and not a factor, though changes within a host were good to 28%."], "members": [{"member": "Al_Zr", "note": "Its own record has further notes. HSE06's and r²SCAN's rest on an extended curve.", "DD-r²SCAN": 1.46, "HISS": 1.6, "r²SCAN": 1.15}, {"member": "Al_Zr–v_O", "HSE06": 0.92, "DD-r²SCAN": 0.95, "HISS": 1.0, "r²SCAN": 0.83}, {"member": "Al_Zr–H_i", "note": "-1 is never the stable charge. HSE06's, DD-r²SCAN's, HISS's and r²SCAN's rest on an extended curve.", "HSE06": 1.01, "DD-r²SCAN": 1.06, "HISS": 1.05}, {"member": "Al_Zr–F_O", "note": "It lies on site 1 of O's 4 kinds (1 Hf and 2 Zr at a mean 2.11 Å in the crystal). Its own record has further notes. HSE06's, DD-r²SCAN's, HISS's and r²SCAN's rest on an extended curve.", "HSE06": 1.0, "DD-r²SCAN": 1.06, "HISS": 1.05}, {"member": "Al_Zr–Al_Zr", "note": "-1 is never the stable charge. Its own record has further notes. HSE06's, DD-r²SCAN's, HISS's and r²SCAN's rest on an extended curve.", "HSE06": 3.41, "DD-r²SCAN": 3.53, "HISS": 4.08, "r²SCAN": 2.73}, {"member": "Al_Zr–Si_Hf", "note": "Its own record has further notes. HSE06's and r²SCAN's rest on an extended curve.", "HSE06": 1.67, "DD-r²SCAN": 1.62, "r²SCAN": 1.38}, {"member": "Al_Zr–Sc_Hf", "note": "-1 is never the stable charge. Its own record has further notes. HSE06's and HISS's rest on an extended curve. In r²SCAN the relaxation energy of Al_Zr–Sc_Hf(0) is from a calculated point that the curves leave out, where the carrier has partly spread.", "HSE06": 3.58, "DD-r²SCAN": 3.59, "HISS": 4.29}, {"member": "Al_Zr–Ti_Hf", "note": "Its own record has further notes. HSE06's and r²SCAN's rest on an extended curve.", "DD-r²SCAN": 1.47, "HISS": 1.62, "r²SCAN": 1.14}, {"member": "Al_Zr–Ga_Hf", "note": "-1 is never the stable charge. Its own record has further notes. HSE06's, DD-r²SCAN's, HISS's and r²SCAN's rest on an extended curve. In r²SCAN the relaxation energy of Al_Zr–Ga_Hf(0) is from a calculated point that the curves leave out, where the carrier has partly spread.", "HSE06": 3.62, "DD-r²SCAN": 3.66, "HISS": 4.32}, {"member": "Al_Zr–Sr_Hf", "note": "Its own record has further notes. HSE06's, DD-r²SCAN's and r²SCAN's rest on an extended curve.", "DD-r²SCAN": 1.46, "HISS": 1.6, "r²SCAN": 1.12}, {"member": "Al_Zr–Y_Hf", "note": "-1 is never the stable charge. Its own record has further notes. HSE06's, DD-r²SCAN's and HISS's rest on an extended curve. In r²SCAN the relaxation energy of Al_Zr–Y_Hf(0) is from a calculated point that the curves leave out, where the carrier has partly spread.", "HSE06": 3.55, "DD-r²SCAN": 3.59, "HISS": 4.26}, {"member": "Al_Zr–Y_Zr", "note": "-1 is never the stable charge. Its own record has further notes. HSE06's, HISS's and r²SCAN's rest on an extended curve. In r²SCAN the relaxation energy of Al_Zr–Y_Zr(0) is from a calculated point that the curves leave out, where the carrier has partly spread.", "HSE06": 3.42, "DD-r²SCAN": 3.52, "HISS": 4.21}, {"member": "Al_Zr–La_Zr", "note": "-1 is never the stable charge. Its own record has further notes. HSE06's, DD-r²SCAN's, HISS's and r²SCAN's rest on an extended curve. In r²SCAN the relaxation energy of Al_Zr–La_Zr(0) is from a calculated point that the curves leave out, where the carrier has partly spread.", "HSE06": 3.37, "DD-r²SCAN": 3.43, "HISS": 3.9}, {"member": "Al_Zr–Ta_Hf", "note": "Its own record has further notes. r²SCAN's rests on an extended curve.", "DD-r²SCAN": 0.97, "HISS": 1.04, "r²SCAN": 0.78}]}, {"quantity": "the classical barrier to capturing an electron, in eV, where the level is in the gap and the curves give one under 2.5", "methods_and_checks": ["DFT, in supercells of 120 to 224 sites, with the screened hybrid HSE06, r²SCAN with 1/ε∞ of exact exchange (DD-r²SCAN), the middle-range hybrid HISS and plain r²SCAN. Each has its own band edges and its own curves, along the line between the two charges' minima. A small v is a vacancy. These missed their lab check: half of 16 in HSE06 were 0.12 to 2.3 eV where the measured activation energy is under 0.09, so a high one doesn't show that the real capture is slow."], "members": [{"member": "Al_Zr", "note": "Its own record has further notes."}, {"member": "Al_Zr–v_O", "HSE06": 0.04, "HISS": 0.07, "r²SCAN": 0.0}, {"member": "Al_Zr–H_i", "note": "-1 is never the stable charge. HSE06's and DD-r²SCAN's rest on an extended curve.", "DD-r²SCAN": 0.05, "HISS": 0.09}, {"member": "Al_Zr–F_O", "note": "It lies on site 1 of O's 4 kinds (1 Hf and 2 Zr at a mean 2.11 Å in the crystal). Its own record has further notes. HSE06's and DD-r²SCAN's rest on an extended curve.", "DD-r²SCAN": 0.06}, {"member": "Al_Zr–Al_Zr", "note": "-1 is never the stable charge. Its own record has further notes. HSE06's, DD-r²SCAN's, HISS's and r²SCAN's rest on an extended curve.", "HSE06": 0.02, "DD-r²SCAN": 0.0, "HISS": 0.03, "r²SCAN": 0.0}, {"member": "Al_Zr–Si_Hf", "note": "Its own record has further notes."}, {"member": "Al_Zr–Sc_Hf", "note": "-1 is never the stable charge. Its own record has further notes. HSE06's, DD-r²SCAN's, HISS's and r²SCAN's rest on an extended curve.", "HSE06": 0.01, "DD-r²SCAN": 0.0, "HISS": 0.03, "r²SCAN": 0.0}, {"member": "Al_Zr–Ti_Hf", "note": "Its own record has further notes."}, {"member": "Al_Zr–Ga_Hf", "note": "-1 is never the stable charge. Its own record has further notes. HSE06's, DD-r²SCAN's, HISS's and r²SCAN's rest on an extended curve.", "HSE06": 0.02, "DD-r²SCAN": 0.0, "HISS": 0.03, "r²SCAN": 0.0}, {"member": "Al_Zr–Sr_Hf", "note": "Its own record has further notes."}, {"member": "Al_Zr–Y_Hf", "note": "-1 is never the stable charge. Its own record has further notes. HSE06's, DD-r²SCAN's, HISS's and r²SCAN's rest on an extended curve.", "HSE06": 0.01, "DD-r²SCAN": 0.0, "HISS": 0.03, "r²SCAN": 0.0}, {"member": "Al_Zr–Y_Zr", "note": "-1 is never the stable charge. Its own record has further notes. HSE06's, DD-r²SCAN's, HISS's and r²SCAN's rest on an extended curve.", "HSE06": 0.01, "DD-r²SCAN": 0.0, "HISS": 0.02, "r²SCAN": 0.0}, {"member": "Al_Zr–La_Zr", "note": "-1 is never the stable charge. Its own record has further notes. HSE06's, DD-r²SCAN's, HISS's and r²SCAN's rest on an extended curve.", "HSE06": 0.02, "DD-r²SCAN": 0.0, "HISS": 0.03, "r²SCAN": 0.0}, {"member": "Al_Zr–Ta_Hf", "note": "Its own record has further notes. DD-r²SCAN's and r²SCAN's rest on an extended curve.", "HSE06": 0.01, "DD-r²SCAN": 0.01, "HISS": 0.0, "r²SCAN": 0.07}]}, {"quantity": "the classical barrier to capturing a hole, in eV, where the level is in the gap and the curves give one under 2.5", "methods_and_checks": ["DFT, in supercells of 120 to 224 sites, with the screened hybrid HSE06, r²SCAN with 1/ε∞ of exact exchange (DD-r²SCAN), the middle-range hybrid HISS and plain r²SCAN. Each has its own band edges and its own curves, along the line between the two charges' minima. A small v is a vacancy. These missed their lab check: half of 16 in HSE06 were 0.12 to 2.3 eV where the measured activation energy is under 0.09, so a high one doesn't show that the real capture is slow."], "members": [{"member": "Al_Zr", "note": "Its own record has further notes. HSE06's, DD-r²SCAN's and r²SCAN's rest on an extended curve.", "HSE06": 0.02, "DD-r²SCAN": 0.0, "HISS": 0.0}, {"member": "Al_Zr–v_O", "note": "HSE06's is over 2.5."}, {"member": "Al_Zr–H_i", "note": "-1 is never the stable charge. HSE06's is over 2.5."}, {"member": "Al_Zr–F_O", "note": "It lies on site 1 of O's 4 kinds (1 Hf and 2 Zr at a mean 2.11 Å in the crystal). Its own record has further notes. HSE06's is over 2.5."}, {"member": "Al_Zr–Al_Zr", "note": "-1 is never the stable charge. Its own record has further notes."}, {"member": "Al_Zr–Si_Hf", "note": "Its own record has further notes. HSE06's, DD-r²SCAN's, HISS's and r²SCAN's rest on an extended curve.", "HSE06": 0.04, "DD-r²SCAN": 0.01, "HISS": 0.01}, {"member": "Al_Zr–Sc_Hf", "note": "-1 is never the stable charge. Its own record has further notes."}, {"member": "Al_Zr–Ti_Hf", "note": "Its own record has further notes. HSE06's, DD-r²SCAN's and r²SCAN's rest on an extended curve.", "HSE06": 0.02, "DD-r²SCAN": 0.0, "HISS": 0.0}, {"member": "Al_Zr–Ga_Hf", "note": "-1 is never the stable charge. Its own record has further notes."}, {"member": "Al_Zr–Sr_Hf", "note": "Its own record has further notes. HSE06's, DD-r²SCAN's, HISS's and r²SCAN's rest on an extended curve.", "HSE06": 0.0, "DD-r²SCAN": 0.02, "HISS": 0.01, "r²SCAN": 0.04}, {"member": "Al_Zr–Y_Hf", "note": "-1 is never the stable charge. Its own record has further notes."}, {"member": "Al_Zr–Y_Zr", "note": "-1 is never the stable charge. Its own record has further notes."}, {"member": "Al_Zr–La_Zr", "note": "-1 is never the stable charge. Its own record has further notes.", "DD-r²SCAN": 0.07, "HISS": 0.08}, {"member": "Al_Zr–Ta_Hf", "note": "Its own record has further notes. HSE06's is over 2.5."}]}]}